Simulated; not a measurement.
{"formula": "HgSnSe", "space_group": "R3m", "property": "electric field gradients and quadrupole couplings", "method": {"name": "r²SCAN+rVV10", "program": "dft", "known_error": "These runs use's own PAW data, which differ from the ground state's."}, "notes": ["The gradients are for atoms at rest. Vzz is the tensor's principal value of largest size. A coupling is the size of eQVzz/h, for the isotope's tabulated quadrupole moment Q (Stone, IAEA, INDC(NDS)-0833, 2021).", "Spin–orbit coupling is left out, which can move the gradients at and beside Hg and Sn. In our tests it moved some heavy elements' by next to nothing, and Bi's in Bi₂Se₃ by over half.", "We haven't compared a gradient at Hg with measurement, so the known error doesn't cover it.", "The remaining notes are on the crystal's structure and ground state.", "The gap in r²SCAN+rVV10 is typically 20 to 30% too narrow, by our tests."], "structure": {"cell": {"a": 3.761, "c": 25.84}, "sites": [["Hg", "3a", 0, 0, 0], ["Sn", "3a", 0, 0, 0.1428], ["Se", "3a", 0, 0, 0.8714]], "relaxed_in": "r²SCAN+rVV10", "starting_structure": "a calculated one from the Alexandria database"}, "values": {"sites": {"Hg": {"Vzz_1e21_V_per_m2": -3.9, "asymmetry": 0.0, "Vzz_axis": "along c (along its bonds to Se and Sn)", "isotope": "201Hg", "quadrupole_coupling_size_MHz": 36.5, "highest_NQR_line_MHz": 18.2}, "Sn": {"Vzz_1e21_V_per_m2": -15.0, "asymmetry": 0.0}, "Se": {"Vzz_1e21_V_per_m2": 4.26, "asymmetry": 0.0}}}, "ground_state": {"method": "r²SCAN+rVV10", "program": "dft", "energy_above_hull_meV_per_atom": 193, "magnetic_order": "none"}, "notes_on_the_results": {"notes": ["The remaining notes are on the crystal's structure and ground state.", "Another structure of this formula, one from Alexandria in space group Cmme, lies 150 meV per atom below the crystal."]}, "run_times": {"this_property": ["r²SCAN+rVV10 single point with electric field gradients (3 atoms, 432 k-points): 16 s on 4 vCPUs (Intel Xeon)."]}}